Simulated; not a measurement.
{"formula": "MnPaTiO6", "space_group": "C2/c", "property": "effective masses", "method": {"name": "r²SCAN+U without spin–orbit coupling or phonons, as the bare bands' conductivity masses, averaged over each edge's carriers at 300 K", "program": "The DFT code and BoltzTraP2 26.3.1", "known_error": "We have no test on magnets or on bands as narrow as its electrons', whose masses depend strongly on the functional and the U, and whose real carriers often hop as small polarons."}, "notes": ["A carrier's mass is the harmonic mean over directions.", "The distance to the next band is the least at one k-point, among the states within 0.1 eV of the edge.", "A density-of-states mass is that of one band with both spins which would hold as many carriers.", "The moments are held in their order, which a real crystal may have lost at 300 K. Another order, even of nearly the same energy, can halve or double a heavy mass.", "These masses can depend strongly on the U, and with the same U two codes differed by a quarter in one of our tests. Real carriers in such a crystal may hop as small polarons, which are left out.", "In reality an actinide's 5f bands are much changed by spin–orbit coupling and by correlation, which are left out, so the figures for any edge that is made of them are only a rough guide.", "Coordinates of k are in the reciprocal axes of the conventional cell.", "The remaining notes are on the crystal's structure and ground state.", "Few compounds of Pa have been made, so a missing competing phase is likelier than usual.", "In our tests on oxides, the gap in r²SCAN with a U missed measured ones by 0.5 eV on average, and was about as often too wide as too narrow.", "r²SCAN+U can choose the wrong magnetic order, or give one to a crystal that really has none.", "With a U, an order of the d orbitals can distort a crystal far more than it really does."], "caution": "Some of these results are doubtful; see the notes after them.", "structure": {"cell": {"a": 5.649, "b": 8.977, "c": 8.683, "beta": 95.99}, "sites": [["Mn", "4a", 0, 0, 0], ["Pa", "4e", 0, 0.3309, 0.25], ["Ti", "4e", 0, 0.6682, 0.25], ["O", "8f", 0.1269, 0.4806, 0.6339], ["O", "8f", 0.136, 0.1622, 0.6284], ["O", "8f", 0.1734, 0.1582, 0.1252]], "relaxed_in": "r²SCAN+U (U = 1.7 eV on Mn and 1.4 eV on Ti)", "starting_structure": "a calculated one from the Alexandria database"}, "values": {"electron_mass_mₑ": 3.1, "electron_masses_by_direction_mₑ": {"at 2° from [101]": 2.0, "along b": 2.3, "at 26° from [10−1]": 20}, "electron_density_of_states_mass_mₑ": 3.0, "effective_density_of_conduction_states_at_300_K_per_cm3": 1.3e+20, "conduction_bottom_at": "Γ", "distance_to_the_next_conduction_band_of_its_spin_eV": 0.23, "distance_to_the_conduction_bottom_of_the_other_spin_eV": 1.5, "hole_mass_mₑ": 2.0, "hole_masses_by_direction_mₑ": {"at 7° from the normal to the ab plane": 1.4, "along b": 2.6, "at 7° from a": 2.8}, "hole_density_of_states_mass_mₑ": 2.8, "effective_density_of_valence_states_at_300_K_per_cm3": 1.2e+20, "valence_top_at": "near k = (0.06, 0.98, 0.48)", "distance_to_the_next_valence_band_of_its_spin_eV": 0.0, "distance_to_the_valence_top_of_the_other_spin_eV": 0.01}, "ground_state": {"method": "r²SCAN+U", "program": "dft", "energy_above_hull_meV_per_atom": 195, "magnetic_order": "ferromagnetic"}, "notes_on_the_results": {"notes": ["HSE06 puts the valence top at Γ, so the holes' masses may differ from these.", "The gap of these bands, 1.36 eV, is well under HSE06's, 2.49, but HSE06 can overstate the gaps of such compounds, so either may be the nearer.", "The remaining notes are on the crystal's structure and ground state.", "The crystal's relaxation began in space group P-31c with 18 atoms in the primitive cell, and didn't keep that symmetry."]}, "run_times": {"this_property": ["r²SCAN+U single point with band energies, 6 runs (18 atoms, 180 k-points, spin-polarised): from 41 s (bands at 1 k-point) to 1.8 min (bands at 320 k-points) on 16 vCPUs, summing to 7.3 min.", "BoltzTraP2, band interpolation and Boltzmann transport (18 atoms, 9 bands, 590 irreducible k-points): 10 s on 4 vCPUs (AMD EPYC).", "Together these used 2.0 vCPU-hours."]}}